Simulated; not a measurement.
{"formula": "Cs3Cr2Cl9", "space_group": "P6_3/mmc", "property": "orbital make-up of the electronic states", "method": {"name": "r²SCAN+U+rVV10 (U = 1 eV on Cr), with Löwdin's projections of the states", "program": "our DFT code", "known_error": "In our tests on eleven compounds of Cr to Ni, VASP's U, which acts on other orbitals than our DFT code's, gave the d states 1 to 9 points more of the valence edge, in one made the lowest empty state another band's, and moved the d states' centre up by up to 0.4 eV and the anion's p down by up to 0.6 in the five where those were compared, while another choice of orbitals often changes a share by 10 to 60% of itself."}, "notes": ["Our DFT code projects the states on free atoms' orbitals, made orthogonal by Löwdin's method, and our own script averages over energy, so counts and shares are approximate.", "A shell's centre is the mean energy of the middle 80% of its filled states, over all its element's atoms, and its marks are the means around their 10% and 90% points. Its count includes its share of the bonds, so a formally empty shell has one too.", "Energies are from the valence-band top, and states are counted down to −17 eV. A shell may have gaps between its marks, so its centre is a mean and needn't be a level. Weight in a distant band can pull a mark far out, and the centre too.", "The U lowers the filled states of the shell that it acts on and raises the empty ones, so these figures depend on its size.", "The shares of the highest filled and the lowest empty state are means over any states that are degenerate with them. Those within 0.3 eV can differ, since a flatter band nearby can outweigh that state.", "The rest of the states lies in shells that aren't named, such as most elements' outer s, or in no orbital, as between the atoms. Most metals' empty p shells aren't projected on, so their neighbours' counts and shares take in part of that weight.", "The empty d shell of Cs isn't projected on, so the other atoms' shares take in part of that weight.", "These states are calculated without spin–orbit coupling, which would split Cs 5p.", "The remaining notes are on the crystal's structure and ground state.", "In our tests on five chlorides and bromides, the gap in r²SCAN with a U was up to 1.5 eV too narrow.", "r²SCAN+U+rVV10 can choose the wrong magnetic order, or give one to a crystal that really has none."], "structure": {"cell": {"a": 7.155, "c": 17.73}, "sites": [["Cs", "2b", 0, 0, 0.25], ["Cs", "4f", "1/3", "2/3", 0.0771], ["Cr", "4f", "1/3", "2/3", 0.661], ["Cl", "6h", 0.5159, 0.0318, 0.25], ["Cl", "12k", 0.1776, 0.3552, 0.5914]], "relaxed_in": "r²SCAN+U+rVV10 (U = 1 eV on Cr)", "starting_structure": "a measured one from the Crystallography Open Database"}, "values": {"filled_shells": {"Cs 5p": {"electrons_per_atom": 6.0, "centre_eV": -5.94, "lower_mark_eV": -6.1, "upper_mark_eV": -5.4}, "Cr 3d": {"electrons_per_atom": 4.5, "centre_eV": -1.9, "lower_mark_eV": -4.7, "upper_mark_eV": -0.1}, "Cl 3p": {"electrons_per_atom": 5.5, "centre_eV": -1.62, "lower_mark_eV": -3.4, "upper_mark_eV": -0.3}}, "shares_within_0.3_eV_of_the_valence_band_top_percent": {"Cl 3p": 68, "Cr 3d": 30, "the rest": 3}, "shares_within_0.3_eV_of_the_conduction_band_bottom_percent": {"Cr 3d": 61, "Cl 3p": 33, "the rest": 6}, "shares_of_the_highest_filled_state_percent": {"Cl 3p": 62, "Cr 3d": 36, "the rest": 2}, "shares_of_the_lowest_empty_state_percent": {"Cr 3d": 63, "Cl 3p": 30, "the rest": 7}}, "ground_state": {"method": "r²SCAN+U+rVV10", "program": "our DFT code", "energy_above_hull_meV_per_atom": 0, "magnetic_order": "antiferromagnetic"}, "notes_on_the_results": {"notes": ["The highest energy at which Cs 5p holds most of the states is −5.75 eV, and the next band begins 1.35 eV above that."]}, "run_times": {"this_property": ["Our DFT code, r²SCAN+U+rVV10 single point with density of states (56 atoms, 36 k-points, 160-point k-mesh for the density of states, spin-polarised): 9.2 min on 16 vCPUs (AMD EPYC)."]}}